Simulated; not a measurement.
{"formula": "TiIr3", "space_group": "Pm-3m", "property": "surface energy and work function", "of": {"face": "(1 0 0)", "terminations": ["TiIr, with 2 Ir at 1.93 Å beneath it as cut", "2 Ir, with TiIr at 1.93 Å beneath it as cut"]}, "method": {"name": "r²SCAN on a slab", "program": "dft", "known_error": "In our r²SCAN tests, work functions were 0.2 eV too low on average and up to 0.7 (37 faces of 16 crystals), and five elements' mean surface energies within 21% of measurement; compounds' are untested."}, "notes": ["The surface stress is rough: in our test on one face of a metal, it went from 0.8 to 1.9 N/m with the mesh and the thickness.", "The cut breaks 27.0 Ir–Ir (2.72 Å) and 27.0 Ti–Ir (2.72 Å) bonds per nm², for the two new faces together.", "The slab's two sides differ, so its energy and stress are their means, and any pair of numbers is in the order of the terminations.", "The slab is bare and stoichiometric. A learned potential (PET-OMat) chose its cut and starting positions, from which r²SCAN relaxed it, with its middle held. A reconstruction may have been missed, and no other thickness was tried.", "The values leave out spin–orbit coupling."], "caution": "The crystal's structure or ground state is in some doubt; see the notes after the results.", "values": {"mean_surface_energy_J_per_m2": 3.28, "work_function_eV": [5.03, 5.05], "mean_tensile_surface_stress_averaged_over_directions_N_per_m": 2.8, "outer_atoms_move_out_from_slab_middle_A": [{"Ti": -0.13, "Ir": -0.02}, {"Ir": -0.09}]}, "structure": {"cell": {"a": 3.851}, "sites": [["Ti", "1a", 0, 0, 0], ["Ir", "3c", 0, 0.5, 0.5]], "relaxed_in": "r²SCAN", "starting_structure": "a measured one from the Crystallography Open Database", "slab": {"atoms": 16, "thickness_A": 15.4, "surface_cell": {"a": 3.85, "b": 3.85, "gamma": 90.0}}}, "ground_state": {"method": "r²SCAN", "program": "dft", "energy_above_hull_meV_per_atom": 0, "magnetic_order": "none"}, "notes_on_the_results": {"notes": ["The remaining notes are on the crystal's structure and ground state.", "Learned potentials relaxed some other structures of this formula and put them higher, and DFT didn't calculate them, so one may still be lower."]}, "run_times": {"this_property": ["The learned potential PET-OMat, screening and relaxations of candidate slabs, 3 runs (at most 112 atoms): from 19 s (1 face) to 55 s (8 faces) on 16 vCPUs, summing to 98 s.", "r²SCAN relaxation in a fixed cell, 4 runs (cell with vacuum): from 33 s (16 atoms, 100 k-points, 4 steps) to 6.3 min (48 atoms, 35 k-points, 5 steps) on 16 vCPUs (AMD EPYC), summing to 9.2 min.", "r²SCAN single point, 3 runs (cell with vacuum): from 18 s (28 atoms, 100 k-points) to 5.9 min (48 atoms, 80 k-points) on 16 vCPUs, summing to 7.5 min.", "r²SCAN single point, 5 runs: from 24 s (4 atoms, 3,000 k-points) to 2.0 min (16 atoms, 225 k-points, cell with vacuum) on 4 vCPUs (AMD EPYC), summing to 5.6 min.", "Together these used 5.3 vCPU-hours.", "These runs were for 4 cuts of its faces together."]}}